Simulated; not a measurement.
{"formula": "YMg16Al12", "space_group": "R3m", "property": "Bader charges", "method": {"name": "r²SCAN, with Bader's analysis of the density", "program": "our DFT code", "known_error": "In our tests on over 100 crystals, our DFT code's and VASP's mean charges of an element differed by 0.01 e in the median, and by about 0.3 e at most, in perchlorates, where our DFT code's match a calculation with all the electrons."}, "notes": ["Sites are numbered by element in the order of the structure's list, and are given only where an element's atoms differ by 0.05 e or more.", "A Bader charge is not an oxidation state: in a salt it's usually smaller, and in an alloy it also counts how the atoms share the space.", "Our own script averages the atoms' charges, and gives any maximum of the density on a bond between two like atoms of a non-metal or metalloid to those atoms.", "Electrons between the atoms, as in an electride, count as an atom's unless the density has a maximum there."], "caution": "The crystal's structure or ground state is in some doubt; see the notes after the results.", "structure": {"cell": {"a": 14.997, "c": 8.901}, "sites": [["Y", "3a", 0, 0, 0.0013], ["Mg", "3a", 0, 0, 0.3761], ["Mg", "9b", 0.1336, 0.8664, 0.9242], ["Mg", "9b", 0.2193, 0.7807, 0.1573], ["Mg", "9b", 0.2233, 0.7767, 0.5392], ["Mg", "18c", 0.0059, 0.3066, 0.6788], ["Al", "9b", 0.0612, 0.9388, 0.6838], ["Al", "9b", 0.1209, 0.8791, 0.4413], ["Al", "18c", 0.1522, 0.4838, 0.8562]], "relaxed_in": "r²SCAN", "starting_structure": "a calculated one from the Alexandria database"}, "values": {"mean_charges_e": {"Y": 1.26, "Mg": 1.35, "Al": -1.9}, "charges_of_unlike_sites_e": {"Mg1": 1.49, "Mg2": 1.38, "Mg3": 1.32, "Mg4": 1.37, "Mg5": 1.31, "Al1": -1.96, "Al2": -1.97, "Al3": -1.84}, "mean_basin_volumes_Å3": {"Y": 18.1, "Mg": 8.5, "Al": 35.4}}, "ground_state": {"method": "r²SCAN", "program": "our DFT code", "energy_above_hull_meV_per_atom": 12, "magnetic_order": "none"}, "notes_on_the_results": {"notes": ["The remaining notes are on the crystal's structure and ground state.", "Another structure of this formula, one from the Materials Project in space group I-43m, lies 6 meV per atom below the crystal."]}, "run_times": {"this_property": ["Our DFT code, r²SCAN single point with Bader charges (29 atoms, 175 k-points): 69 s on 16 vCPUs (Intel Xeon)."]}}